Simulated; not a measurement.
{"material": "amorphous B₀.₈P₀.₂O₁.₇ on monolayer WS₂", "family": "amorphous insulators on monolayer channels", "design": {"channel": "WS2", "host": "B", "guest": "P", "share": 0.2, "nitrogen": 0}, "what": "one periodic stack of amorphous B₀.₈P₀.₂O₁.₇ and monolayer WS₂, with two interfaces", "formula": "W12B40H8O89P10S24", "method": "A stack is periodic, with one perfect trigonal prismatic sheet of 12 formula units between the two faces of a film of the insulator. The film was melted and quenched alone by the learned potential PET-MAD, with every mass set to 25 u, and four hydrogens on each face, which extra anions balance (two H₂O in an oxide). Restraints kept it within 21 Å, the anions apart, and each hydrogen on an anion near its face. That potential, with D3's dispersion, laid the sheet on the film and set the stack's height. Then r²SCAN+rVV10 relaxed its atoms for up to about eight steps at Γ, and r²SCAN at one other k-point lined up the sheet and the film's middle by the potentials at their atoms. The insulator's edges are medians over 6 cells of the glass alone, which PET-MAD quenched and r²SCAN relaxed. They are from PBE0 with 1/ε∞ of exact exchange, in one snapshot of PET-MAD's zero-point and 300 K vibrations. The sheet is cut from the 2H crystal, as r²SCAN+rVV10 relaxes that. Its edges are the free sheet's in HSE06, each moved as spin–orbit coupling moves r²SCAN's. The code is our DFT code, but for the crystal, the spin–orbit shifts and the glass's ε∞, which are VASP's.", "check_against_measurements": {"summary": "This method failed its check, against 20 barriers for holes by photoemission on MoS₂ and WS₂ of one or more layers. A change of insulator was 1.31 eV off (root mean square), where 0.5 was allowed and predicting no change gives 1.28. The values were 1.0 eV off, and the worst, one each of TiO₂ and ZnO, 2.5 eV. Three changes of channel on silica were 0.95 eV off, against 0.57. Six conduction edges by internal photoemission were from 0.4 eV too low to 1.4 eV too high. These figures are from before hydrogen was tethered to the anions in the melt. The channel's gap, which the barrier for electrons subtracts, is unchecked, as are the density, the permittivity and the bonds.", "properties": {}}, "caveats": ["The barriers rest on the dipoles of the film's faces, which the potential and the assumed amount of hydrogen set, and the standard errors leave that out. The potential feels no long-range field, and nothing keeps a film unpolarised. So a stack's barriers are for the film's middle, between faces whose own can differ by 2 eV. An insulator that is grown on a sheet may meet it quite differently, and its screening of the sheet's gap isn't included.", "A stack has a gap if r²SCAN gives it over 0.3 eV at its one k-point. The others are averaged in, and the mean is unsound if they are the majority.", "By our own rule, a cell is partly crystallised if its cations' strongest Bragg peak is over half a perfect crystal's. Glassy ones have 0.15 to 0.4 of it, and some lie between.", "The hybrid's gaps of these glasses can miss those of real films by about 2 eV either way. Silica's is 9.9 eV against a measured 8.9 (Afanas'ev and Stesmans, 2000).", "The quick quench leaves defects in some films, such as molecules of water, or silicon with under four anions."], "this_stack": {"electron_barrier_ev": 4.849, "hole_barrier_ev": 3.063, "r2scan_gap_at_one_k_point_ev": 0.086}, "mean_of_all_stacks": {"electron_barrier_ev": 3.756, "hole_barrier_ev": 4.152, "percent_with_a_gap": 62.5}, "partly_crystallised": false, "strongest_bragg_peak_of_the_cations": 0.144, "closest_pair_across_without_hydrogen": {"atoms": "S–O", "angstrom": 2.79}, "hydrogens_on_no_anion": 0, "oxygens_with_two_or_more_hydrogens": 2, "quench_ps": 15.0, "structure_from_learned_potential": {"lattice_angstrom": [[10.97, 0.0, 0.0], [-5.485, 9.5, 0.0], [0.0, 0.0, 29.007]], "sites_fractional": [["W", 0.1558, 0.6612, 0.056], ["S", 0.8207, 0.3257, 0.0031], ["S", 0.8227, 0.3283, 0.1104], ["W", 0.3223, 0.9951, 0.0566], ["S", 0.9896, 0.662, 0.0026], ["S", 0.9899, 0.6615, 0.11], ["W", 0.1551, 0.1613, 0.0559], ["S", 0.8238, 0.829, 0.0025], ["S", 0.8227, 0.8287, 0.11], ["W", 0.3223, 0.4941, 0.0558], ["S", 0.9885, 0.1619, 0.0022], ["S", 0.9881, 0.1605, 0.1095], ["W", 0.4893, 0.8285, 0.0561], ["S", 0.1545, 0.4935, 0.0025], ["S", 0.1564, 0.4944, 0.1096], ["W", 0.4892, 0.3283, 0.0559], ["S", 0.156, 0.9944, 0.0025], ["S", 0.1555, 0.9961, 0.1103], ["W", 0.6565, 0.6619, 0.0558], ["S", 0.3221, 0.3275, 0.0018], ["S", 0.323, 0.3284, 0.1091], ["W", 0.8224, 0.9949, 0.0559], ["S", 0.4895, 0.662, 0.0021], ["S", 0.489, 0.661, 0.1094], ["W", 0.6547, 0.1609, 0.0567], ["S", 0.3229, 0.8292, 0.0025], ["S", 0.3221, 0.8275, 0.11], ["W", 0.8232, 0.4946, 0.0561], ["S", 0.4884, 0.1613, 0.0031], ["S", 0.4883, 0.1626, 0.1105], ["W", 0.9897, 0.8283, 0.0563], ["S", 0.6569, 0.4947, 0.0022], ["S", 0.6561, 0.4954, 0.1096], ["W", 0.9885, 0.3271, 0.0564], ["S", 0.6559, 0.9957, 0.0026], ["S", 0.6559, 0.9946, 0.1103], ["B", 0.3199, 0.2441, 0.5286], ["P", 0.6722, 0.5999, 0.8809], ["B", 0.3373, 0.1567, 0.2712], ["O", 0.6719, 0.1595, 0.4571], ["B", 0.5507, 0.51, 0.3659], ["B", 0.4692, 0.6727, 0.3346], ["B", 0.7352, 0.8557, 0.612], ["P", 0.1457, 0.2075, 0.2306], ["O", 0.7754, 0.3357, 0.6221], ["O", 0.9697, 0.814, 0.614], ["O", 0.4419, 0.091, 0.7822], ["O", 0.1361, 0.478, 0.2204], ["B", 0.0442, 0.3965, 0.4251], ["B", 0.0119, 0.5384, 0.7156], ["P", 0.4631, 0.6186, 0.8211], ["O", 0.4018, 0.5765, 0.4813], ["O", 0.9789, 0.2262, 0.5769], ["O", 0.189, 0.6474, 0.9084], ["O", 0.5952, 0.8527, 0.4512], ["B", 0.9299, 0.8043, 0.5027], ["O", 0.7941, 0.8715, 0.3988], ["B", 0.533, 0.1188, 0.2929], ["O", 0.6142, 0.6753, 0.8466], ["O", 0.9288, 0.4772, 0.9195], ["O", 0.1001, 0.4374, 0.7963], ["O", 0.4387, 0.1209, 0.2633], ["O", 0.4797, 0.194, 0.8571], ["O", 0.7379, 0.2832, 0.864], ["O", 0.5663, 0.0904, 0.9194], ["O", 0.3352, 0.2221, 0.8027], ["O", 0.4295, 0.7676, 0.352], ["B", 0.8983, 0.3964, 0.6483], ["B", 0.8879, 0.8402, 0.4201], ["O", 0.6584, 0.9845, 0.3741], ["O", 0.0035, 0.868, 0.3967], ["B", 0.7204, 0.4082, 0.6031], ["O", 0.0251, 0.5728, 0.8403], ["O", 0.2391, 0.9977, 0.4169], ["O", 0.1744, 0.2228, 0.7024], ["P", 0.8445, 0.7022, 0.5879], ["B", 0.3422, 0.0399, 0.6419], ["O", 0.5829, 0.045, 0.8339], ["O", 0.459, 0.6523, 0.2886], ["O", 0.5173, 0.614, 0.3653], ["O", 0.0277, 0.9469, 0.6881], ["B", 0.822, 0.2005, 0.4613], ["B", 0.2648, 0.6831, 0.7216], ["O", 0.143, 0.6092, 0.6974], ["O", 0.1755, 0.6914, 0.5892], ["O", 0.3658, 0.1773, 0.5574], ["O", 0.9045, 0.5714, 0.4133], ["O", 0.6814, 0.5479, 0.3849], ["B", 0.3317, 0.28, 0.3435], ["B", 0.7738, 0.3252, 0.3194], ["O", 0.857, 0.2096, 0.509], ["O", 0.2311, 0.2819, 0.3696], ["O", 0.1018, 0.4645, 0.5561], ["O", 0.9852, 0.5486, 0.7612], ["O", 0.2713, 0.6642, 0.5187], ["O", 0.5178, 0.9307, 0.7618], ["B", 0.5123, 0.019, 0.7913], ["O", 0.7363, 0.3604, 0.3615], ["O", 0.8485, 0.9379, 0.6366], ["O", 0.4237, 0.9471, 0.4022], ["B", 0.2389, 0.3371, 0.4128], ["O", 0.2786, 0.1807, 0.2335], ["O", 0.1056, 0.5263, 0.4061], ["O", 0.1254, 0.3339, 0.4321], ["O", 0.8972, 0.4547, 0.6893], ["O", 0.4858, 0.9983, 0.3201], ["O", 0.0147, 0.0805, 0.2448], ["O", 0.9063, 0.3287, 0.4367], ["O", 0.8049, 0.7116, 0.9004], ["O", 0.6328, 0.8867, 0.6044], ["O", 0.4999, 0.7273, 0.5455], ["O", 0.1015, 0.0737, 0.6243], ["O", 0.1917, 0.3334, 0.268], ["B", 0.3874, 0.4482, 0.4792], ["B", 0.4199, 0.1702, 0.8132], ["O", 0.3603, 0.6143, 0.855], ["O", 0.8734, 0.6967, 0.5357], ["O", 0.4, 0.7373, 0.7063], ["O", 0.984, 0.0059, 0.9148], ["B", 0.0629, 0.0507, 0.5178], ["O", 0.1498, 0.5072, 0.3009], ["B", 0.0302, 0.5014, 0.3161], ["B", 0.3751, 0.0357, 0.4194], ["B", 0.131, 0.3873, 0.8346], ["O", 0.4672, 0.1324, 0.6208], ["B", 0.3165, 0.3314, 0.813], ["O", 0.1427, 0.7556, 0.4051], ["O", 0.4291, 0.4667, 0.8055], ["B", 0.4337, 0.7839, 0.7546], ["O", 0.6659, 0.2252, 0.2944], ["B", 0.0295, 0.3621, 0.5883], ["O", 0.2995, 0.1689, 0.3151], ["O", 0.5961, 0.3511, 0.5807], ["B", 0.1579, 0.439, 0.2624], ["O", 0.3622, 0.3831, 0.4366], ["B", 0.0447, 0.526, 0.7978], ["P", 0.0504, 0.5235, 0.8884], ["O", 0.4037, 0.3822, 0.5168], ["O", 0.7276, 0.9822, 0.2674], ["P", 0.5012, 0.9244, 0.3628], ["P", 0.5916, 0.1489, 0.8727], ["B", 0.9785, 0.9394, 0.6402], ["P", 0.1551, 0.0999, 0.6768], ["B", 0.5145, 0.8241, 0.578], ["O", 0.1568, 0.2714, 0.1839], ["O", 0.6729, 0.3767, 0.4421], ["P", 0.7574, 0.4655, 0.4006], ["O", 0.939, 0.0475, 0.5245], ["B", 0.9254, 0.1642, 0.5354], ["O", 0.1851, 0.1745, 0.5128], ["O", 0.8554, 0.7803, 0.4635], ["B", 0.6072, 0.2282, 0.4462], ["P", 0.7158, 0.9423, 0.4224], ["B", 0.0528, 0.6137, 0.3905], ["O", 0.0557, 0.9225, 0.511], ["O", 0.0128, 0.3963, 0.6322], ["O", 0.8352, 0.0845, 0.438], ["O", 0.7192, 0.7282, 0.5923], ["O", 0.0815, 0.4001, 0.8776], ["O", 0.4738, 0.3836, 0.3449], ["O", 0.1937, 0.3075, 0.8321], ["O", 0.0268, 0.6013, 0.3416], ["O", 0.904, 0.3817, 0.3027], ["B", 0.4782, 0.2205, 0.5864], ["B", 0.1258, 0.8667, 0.4062], ["B", 0.3928, 0.6589, 0.5147], ["O", 0.8044, 0.5562, 0.6061], ["O", 0.4655, 0.1634, 0.4367], ["O", 0.2628, 0.9017, 0.6311], ["O", 0.5018, 0.7105, 0.779], ["B", 0.1819, 0.6076, 0.5554], ["O", 0.2811, 0.7196, 0.7679], ["O", 0.4199, 0.8673, 0.5855], ["O", 0.2982, 0.0957, 0.6761], ["B", 0.2875, 0.8203, 0.6013], ["H", 0.482, 0.5831, 0.2782], ["H", 0.6843, 0.9113, 0.244], ["H", 0.8286, 0.0217, 0.2623], ["H", 0.1426, 0.4158, 0.1973], ["H", 0.7918, 0.3428, 0.8906], ["H", 0.0147, 0.0615, 0.8871], ["H", 0.2708, 0.6598, 0.8898], ["H", 0.9261, 0.909, 0.9049]]}, "structure_after_r2scan": {"lattice_angstrom": [[10.97, 0.0, 0.0], [-5.485, 9.5, 0.0], [0.0, 0.0, 29.007]], "sites_fractional": [["W", 0.1663, 0.6495, 0.0523], ["S", 0.8347, 0.3145, 0.9988], ["S", 0.8343, 0.3161, 0.1068], ["W", 0.3347, 0.9809, 0.0532], ["S", 0.0015, 0.6505, 0.9984], ["S", 0.001, 0.6496, 0.1063], ["W", 0.166, 0.1501, 0.0528], ["S", 0.8357, 0.8165, 0.9983], ["S", 0.8352, 0.8158, 0.1063], ["W", 0.3344, 0.4802, 0.0527], ["S", 0.0012, 0.1505, 0.9986], ["S", 0.0008, 0.149, 0.1068], ["W", 0.504, 0.8186, 0.0525], ["S", 0.1676, 0.4819, 0.999], ["S", 0.1692, 0.4843, 0.1063], ["W", 0.5031, 0.3185, 0.0523], ["S", 0.17, 0.9845, 0.999], ["S", 0.1684, 0.9836, 0.1069], ["W", 0.6671, 0.6503, 0.0521], ["S", 0.3342, 0.3155, 0.9982], ["S", 0.3347, 0.3152, 0.1064], ["W", 0.8358, 0.9816, 0.0522], ["S", 0.5002, 0.6494, 0.9985], ["S", 0.5016, 0.6497, 0.1063], ["W", 0.6658, 0.1499, 0.0527], ["S", 0.3354, 0.8165, 0.9988], ["S", 0.3349, 0.8146, 0.1066], ["W", 0.8357, 0.4814, 0.0521], ["S", 0.4997, 0.1492, 0.9994], ["S", 0.5006, 0.1503, 0.1069], ["W", 0.0039, 0.8184, 0.0524], ["S", 0.6692, 0.4837, 0.9983], ["S", 0.6695, 0.4844, 0.106], ["W", 0.003, 0.3175, 0.0532], ["S", 0.6694, 0.9847, 0.9986], ["S", 0.6697, 0.984, 0.1064], ["B", 0.3198, 0.2476, 0.5303], ["P", 0.7091, 0.577, 0.8691], ["B", 0.2999, 0.161, 0.2773], ["O", 0.6383, 0.1473, 0.4671], ["B", 0.5122, 0.5054, 0.3777], ["B", 0.4266, 0.6594, 0.3434], ["B", 0.7523, 0.8995, 0.6138], ["P", 0.1387, 0.2352, 0.227], ["O", 0.8101, 0.375, 0.6105], ["O", 0.9694, 0.8347, 0.6159], ["O", 0.4183, 0.0127, 0.7975], ["O", 0.1017, 0.491, 0.2237], ["B", 0.0088, 0.3882, 0.4325], ["B", 0.0368, 0.5458, 0.71], ["P", 0.4755, 0.5603, 0.8157], ["O", 0.4699, 0.6075, 0.4857], ["O", 0.0254, 0.2742, 0.5668], ["O", 0.2341, 0.6236, 0.9062], ["O", 0.5339, 0.8363, 0.4495], ["B", 0.9066, 0.8059, 0.5073], ["O", 0.7459, 0.8496, 0.4046], ["B", 0.4885, 0.108, 0.2978], ["O", 0.641, 0.6236, 0.8281], ["O", 0.9693, 0.4928, 0.9093], ["O", 0.1464, 0.4292, 0.7907], ["O", 0.379, 0.0961, 0.273], ["O", 0.5194, 0.2108, 0.8489], ["O", 0.7796, 0.3224, 0.8507], ["O", 0.6363, 0.1622, 0.9171], ["O", 0.3163, 0.1558, 0.806], ["O", 0.3924, 0.7614, 0.358], ["B", 0.9348, 0.437, 0.6357], ["B", 0.849, 0.83, 0.426], ["O", 0.6266, 0.9739, 0.3775], ["O", 0.9663, 0.8633, 0.4025], ["B", 0.728, 0.4313, 0.6034], ["O", 0.0933, 0.5864, 0.8334], ["O", 0.2053, 0.9948, 0.4201], ["O", 0.1933, 0.1954, 0.7203], ["P", 0.8336, 0.7208, 0.5948], ["B", 0.3423, 0.0392, 0.6434], ["O", 0.6316, 0.0651, 0.8364], ["O", 0.4081, 0.6267, 0.2982], ["O", 0.48, 0.6104, 0.3755], ["O", 0.0156, 0.9404, 0.6935], ["B", 0.7875, 0.1866, 0.468], ["B", 0.2745, 0.6903, 0.7244], ["O", 0.1676, 0.641, 0.6932], ["O", 0.214, 0.7297, 0.5698], ["O", 0.3721, 0.1858, 0.5589], ["O", 0.8674, 0.5668, 0.4238], ["O", 0.639, 0.5404, 0.3993], ["B", 0.2969, 0.2834, 0.3513], ["B", 0.7207, 0.3279, 0.3277], ["O", 0.8403, 0.2063, 0.5138], ["O", 0.1993, 0.2855, 0.3793], ["O", 0.1581, 0.5063, 0.5398], ["O", 0.0168, 0.5257, 0.7558], ["O", 0.3319, 0.7136, 0.5033], ["O", 0.5214, 0.8663, 0.7897], ["B", 0.5201, 0.9776, 0.8066], ["O", 0.6957, 0.3581, 0.3721], ["O", 0.8701, 0.9807, 0.6372], ["O", 0.3979, 0.968, 0.3961], ["B", 0.2129, 0.3432, 0.4227], ["O", 0.2633, 0.2013, 0.2377], ["O", 0.0673, 0.5204, 0.4151], ["O", 0.0991, 0.3378, 0.443], ["O", 0.9274, 0.472, 0.6802], ["O", 0.4777, 0.983, 0.3151], ["O", 0.0008, 0.1043, 0.23], ["O", 0.8684, 0.3081, 0.4394], ["O", 0.817, 0.7057, 0.8921], ["O", 0.6627, 0.9426, 0.6006], ["O", 0.5665, 0.8109, 0.5327], ["O", 0.124, 0.0879, 0.6354], ["O", 0.1589, 0.3424, 0.2686], ["B", 0.3968, 0.4667, 0.4851], ["B", 0.4185, 0.1263, 0.8165], ["O", 0.4022, 0.5698, 0.8571], ["O", 0.8493, 0.7052, 0.5424], ["O", 0.4151, 0.7612, 0.7159], ["O", 0.9943, 0.9951, 0.914], ["B", 0.0619, 0.0531, 0.5173], ["O", 0.093, 0.4938, 0.305], ["B", 0.9773, 0.4929, 0.3218], ["B", 0.3423, 0.0356, 0.4233], ["B", 0.145, 0.3608, 0.8287], ["O", 0.4617, 0.1583, 0.6291], ["B", 0.3086, 0.2747, 0.8109], ["O", 0.1068, 0.7515, 0.411], ["O", 0.4292, 0.4045, 0.8019], ["B", 0.436, 0.7456, 0.7638], ["O", 0.6038, 0.2321, 0.3049], ["B", 0.076, 0.4137, 0.5736], ["O", 0.2581, 0.1788, 0.3197], ["O", 0.5983, 0.3639, 0.5847], ["B", 0.1161, 0.4422, 0.265], ["O", 0.3409, 0.3965, 0.4436], ["B", 0.1244, 0.5491, 0.788], ["P", 0.0932, 0.5228, 0.8805], ["O", 0.3952, 0.3894, 0.5222], ["O", 0.7144, 0.0224, 0.2384], ["P", 0.4716, 0.9206, 0.363], ["P", 0.6439, 0.1884, 0.8672], ["B", 0.9852, 0.9584, 0.6442], ["P", 0.1617, 0.0804, 0.6878], ["B", 0.5575, 0.887, 0.5678], ["O", 0.1783, 0.3198, 0.1831], ["O", 0.6393, 0.3647, 0.4534], ["P", 0.719, 0.4601, 0.4125], ["O", 0.9451, 0.0628, 0.5258], ["B", 0.9369, 0.1837, 0.5343], ["O", 0.1905, 0.1679, 0.5112], ["O", 0.823, 0.7798, 0.4702], ["B", 0.5727, 0.2159, 0.4564], ["P", 0.6699, 0.9243, 0.4262], ["B", 0.0157, 0.6077, 0.3985], ["O", 0.0391, 0.9182, 0.5114], ["O", 0.0544, 0.4585, 0.6153], ["O", 0.7879, 0.0585, 0.4463], ["O", 0.7172, 0.7587, 0.6021], ["O", 0.0961, 0.3821, 0.8707], ["O", 0.4395, 0.3821, 0.354], ["O", 0.1902, 0.265, 0.8291], ["O", 0.9828, 0.5911, 0.3504], ["O", 0.8462, 0.3846, 0.3069], ["B", 0.4791, 0.2354, 0.5905], ["B", 0.0902, 0.8633, 0.411], ["B", 0.4664, 0.7286, 0.4989], ["O", 0.7863, 0.5759, 0.615], ["O", 0.4299, 0.1501, 0.4479], ["O", 0.2748, 0.9164, 0.6202], ["O", 0.4761, 0.6372, 0.7721], ["B", 0.2361, 0.6508, 0.5375], ["O", 0.2623, 0.6722, 0.7721], ["O", 0.4534, 0.9189, 0.5744], ["O", 0.2871, 0.0485, 0.6858], ["B", 0.3159, 0.8561, 0.587], ["H", 0.4304, 0.5555, 0.2893], ["H", 0.6727, 0.928, 0.2507], ["H", 0.816, 0.0525, 0.238], ["H", 0.1277, 0.4454, 0.1996], ["H", 0.8451, 0.3812, 0.8757], ["H", 0.0435, 0.0608, 0.8892], ["H", 0.3145, 0.6249, 0.8899], ["H", 0.9346, 0.9049, 0.8994]]}, "definitions": "The barrier for holes is the channel's valence edge less the insulator's, and that for electrons is the insulator's conduction edge less the channel's. By our own rule, the glass's valence edge passes over one filled level for every 20 anions, which in oxides usually puts it 0.2 to 0.7 eV under the highest, and with nitrogen can put it further. Its conduction edge passes over up to as many empty levels that are spread over fewer than ten atoms.", "run_times": ["r²SCAN and HSE06 on the channel in our DFT code, 2 runs (3 to 12 atoms): 22 to 28 s each on 16 vCPUs (AMD EPYC, Intel Xeon).", "melt, quench and vibrations of the glass with PET-MAD, 6 runs (124 atoms): 1,064 to 1,942 s each on 4 vCPUs (Intel Xeon).", "r²SCAN relaxation of the glass in our DFT code, 6 runs (124 atoms): 402 to 714 s each on 16 vCPUs (AMD EPYC).", "levels of the glass in our DFT code, once with HSE06 and twice with dielectric-dependent PBE0, 6 runs (124 atoms): 261 to 465 s each on 16 vCPUs (AMD EPYC, Intel Xeon).", "melt and quench of the film with PET-MAD, 16 runs (147 atoms): 931 to 3,254 s each on 4 vCPUs (AMD EPYC, Intel Xeon).", "relaxation of the sheet on the film with PET-MAD and D3, 16 runs (183 atoms): 341 to 824 s each on 4 vCPUs (AMD EPYC, Intel Xeon).", "r²SCAN+rVV10 relaxation of the stack in our DFT code, 16 runs (183 atoms): 63 to 159 s each on 16 vCPUs (AMD EPYC)."]}